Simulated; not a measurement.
{"formula": "CeIrSi2", "space_group": "Cmcm", "property": "altermagnetism and spin splitting", "method": {"name": "r²SCAN", "program": "dft", "known_error": "Its classing of a given order agreed with a second analysis for all 137 antiferromagnets in our tests, so it is as sure as the calculated order and structure."}, "notes": ["In the calculated order, spins are opposed in all of the Ce–Ce pairs at 4.16 Å and in none at 4.19 Å. The real crystal's pattern can be another.", "The values leave out spin–orbit coupling.", "The remaining notes are on the crystal's structure and ground state.", "r²SCAN leaves the 4f electron of trivalent Ce at the Fermi level, which can make an insulator a metal. A partly filled 4f shell has several states in r²SCAN, and a calculation can end in one that is up to 0.1 eV per atom above the lowest.", "r²SCAN can give a metal moments that are too large, or that the real one lacks, and can choose the wrong order."], "caution": "The crystal's structure or ground state is in some doubt; see the notes after the results.", "values": {"is_altermagnet": false, "largest_spin_moment_within_a_sphere_μB": 0.67}, "structure": {"cell": {"a": 4.221, "b": 16.814, "c": 4.188}, "sites": [["Ce", "4c", 0, 0.1068, 0.25], ["Ir", "4c", 0, 0.3222, 0.25], ["Si", "4c", 0, 0.4625, 0.25], ["Si", "4c", 0, 0.7503, 0.25]], "relaxed_in": "r²SCAN", "starting_structure": "a calculated one from the Materials Project"}, "ground_state": {"method": "r²SCAN", "program": "dft", "energy_above_hull_meV_per_atom": 8, "magnetic_order": "antiferromagnetic"}, "notes_on_the_results": {"notes": ["It isn't an altermagnet, since an inversion takes one spin's atoms to the other's, which makes the two spins' bands the same at every k-point. None of the orders that were searched is one.", "The remaining notes are on the crystal's structure and ground state.", "A further run with spin–orbit coupling ended with markedly other moments than the ground state's, which may or may not be the coupling's doing."]}}